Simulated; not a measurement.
{"formula": "CsInNpCl6", "space_group": "P312", "property": "effective masses", "method": {"name": "r²SCAN+rVV10 without spin–orbit coupling or phonons, as the bare bands' conductivity masses, averaged over each edge's carriers at 300 K", "program": "The DFT code and BoltzTraP2 26.3.1"}, "notes": ["A carrier's mass is the harmonic mean over directions.", "The distance to the next band is the least at one k-point, among the states within 0.1 eV of the edge.", "A density-of-states mass is that of one band with both spins which would hold as many carriers.", "The moments are held in their order, which a real crystal may have lost at 300 K. Another order, even of nearly the same energy, can halve or double a heavy mass.", "Values are capped at 50 mₑ. A heavier mass is only rough, and the interpolation's noise can make it far too light.", "In reality an actinide's 5f bands are much changed by spin–orbit coupling and by correlation, which are left out, so the figures for any edge that is made of them are only a rough guide.", "Coordinates of k are in the reciprocal axes of the conventional cell.", "The remaining notes are on the crystal's structure and ground state.", "A partly filled 5f shell has several states in r²SCAN, and a calculation can end in one that is up to 0.1 eV per atom above the lowest, with another gap and another ranking of the magnetic orders.", "The ground state's moments on neptunium are the spins alone, without the orbital moments that spin–orbit coupling brings. The real moments on neptunium, and their order, may be quite different, or they may vanish.", "r²SCAN puts the filled 5f levels of neptunium too high and the empty ones too low, so the real gap may be much wider than r²SCAN's, as it was by 1.5 to 2 eV in our tests of three dioxides.", "r²SCAN+rVV10 can choose the wrong magnetic order, or give one to a crystal that really has none."], "caution": "Some of these results are doubtful; see the notes after them.", "structure": {"cell": {"a": 7.78, "c": 6.444}, "sites": [["Cs", "1a", 0, 0, 0], ["In", "1d", "1/3", "2/3", 0.5], ["Np", "1f", "2/3", "1/3", 0.5], ["Cl", "6l", 0.4005, 0.0468, 0.7299]], "relaxed_in": "r²SCAN+rVV10", "starting_structure": "a calculated one from the Alexandria database"}, "values": {"electron_mass_mₑ": "over 50", "electron_masses_by_direction_mₑ": {"in the ab plane": "over 50", "along c": "over 50"}, "electron_density_of_states_mass_mₑ": 16, "effective_density_of_conduction_states_at_300_K_per_cm3": 1.5e+21, "conduction_bottom_at": "near k = (0.33, 0.33, 0.06)", "distance_to_the_next_conduction_band_of_its_spin_eV": 0.0, "distance_to_the_conduction_bottom_of_the_other_spin_eV": 0.51, "hole_mass_mₑ": 4.3, "hole_masses_by_direction_mₑ": {"in the ab plane": 4.2, "along c": 4.5}, "hole_density_of_states_mass_mₑ": 2.2, "effective_density_of_valence_states_at_300_K_per_cm3": 8.1e+19, "valence_top_at": "A", "distance_to_the_next_valence_band_of_its_spin_eV": 0.46, "distance_to_the_valence_top_of_the_other_spin_eV": 0.21}, "ground_state": {"method": "r²SCAN+rVV10", "program": "dft", "energy_above_hull_meV_per_atom": 151, "magnetic_order": "ferromagnetic", "kind_of_order_is_decided_in_this_method": false}, "notes_on_the_results": {"notes": ["Electrons, whose edge lies at a point near k = (0.33, 0.33, 0.06): 53 mₑ in the ab plane and 100 along c, with a harmonic mean of 63. Their density-of-states mass, that of one band with both spins which would hold as many carriers as all their valleys do, is 15.5 mₑ. At the edge's own wavevector, the next band of its spin lies 0.10 eV higher. Among the states within 0.1 eV of the edge, that vertical distance falls to zero. The other spin's edge lies about 0.51 eV higher.", "The gap of these bands, 1.32 eV, is well under HSE06's, 2.36, so their edges may be other states than the real ones, or have other shapes.", "The remaining notes are on the crystal's structure and ground state.", "The magnetic order is undecided, since the lowest states are too close to rank with confidence.", "The gap depends on the order: in r²SCAN+rVV10 and on the same k-points, another state, with opposed spins and no net moment, has a gap that is 0.07 eV wider."], "on_the_method": {"known_error": "We have no test on magnets or on bands as narrow as its electrons' and holes', whose masses depend strongly on the functional, and whose real carriers often hop as small polarons."}}, "run_times": {"this_property": ["r²SCAN+rVV10 single point with band energies, 4 runs (9 atoms, 150 k-points, spin-polarised): from 38 s (bands at 32 k-points) to 98 s (bands at 320 k-points) on 16 vCPUs (AMD EPYC), summing to 4.6 min.", "BoltzTraP2, band interpolation and Boltzmann transport (9 atoms, 6 bands, 69 irreducible k-points): 3 s on 4 vCPUs (AMD EPYC).", "Together these used 74 vCPU-minutes."]}}